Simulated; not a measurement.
{"series": "Crystals in Cmcm with 2 Hf and 2 X in the primitive cell: Hall coefficients", "what_changes": "the element X, and at times its site or the structure's type", "about": "These values are gathered from the members' own records, and the series may have further members that aren't given here. A pair of members is compared in the methods that have both. The methods disagree on it if two put it in opposite orders, each by more than any stated margin, and it's otherwise too close to tell if one is within that margin. Signs are counted likewise. A percentage is null where the mean size is within the margin. Agreement between methods doesn't show that they're right.", "quantities": [{"quantity": "the mean weak-field Hall coefficient at 295 K, for equal mean free paths, in 1e-10 m³/C", "methods_and_checks": ["Plane-wave PAW DFT, on perfect crystals at zero pressure, some of which may really be disordered, or stable only at another pressure or temperature. The main method is r²SCAN. Every method takes the main one's 0 K lattice. The transport is semiclassical, and the scattering isn't calculated: all states are assumed to have equal paths. The mean is a third of the Hall tensor's trace, and is negative for electrons. Our Hall coefficients missed their lab check, which was fixed beforehand for equal paths. In 15 nonmagnetic compounds at room temperature, two of them silicides and none an aluminide, the main method's differed from the measured ones by a median 59%, with one sign wrong, and 5 of 14 elements' signs were wrong too. For equal times the compounds' differed by 57%, with no sign wrong. With the phonons' own scattering they differed by 39%, with no sign wrong, in the 14 that gave a value. Most of the measurements are of films or were read off figures, and three doubtful ones were left out. Other studies of three of our worst misses, which we looked for only afterwards, differ from those used by up to tenfold and lie nearer to ours, so these figures may overstate our errors up to twofold."], "members": [{"member": "HfAl (Cmcm)", "note": "In HSE06 the program warned of a possible lower state, with a gap or unpaired spins, though true metals can get that warning too. None was searched for. In r²SCAN its ρλ differs 3-fold between directions, so a polycrystal's Hall coefficient can lie far from this mean.", "r²SCAN": 5.18, "PBEsol": 5.01, "LAK": 5.04, "HSE06": 5.42, "r²SCAN with spin–orbit coupling": 5.4}, {"member": "HfNi (Cmcm)", "note": "In HSE06 the program warned of a possible lower state, with a gap or unpaired spins, though true metals can get that warning too. None was searched for. For a field along at least one axis, the Hall coefficient's sign depends on the scattering. In r²SCAN its bands' parts of the mean Hall coefficient for equal paths nearly cancel, so unequal scattering could change even its sign.", "r²SCAN": -0.334, "PBEsol": -0.39, "LAK": 0.211, "HSE06": -0.47, "r²SCAN with spin–orbit coupling": -0.223}, {"member": "HfPt (Cmcm)", "note": "Its lattice has imaginary harmonic phonons at 295 K in PBEsol, of up to 2.4i meV. Whether the real crystal keeps this structure wasn't calculated.", "r²SCAN": -1.37, "PBEsol": -1.3, "LAK": -0.677, "HSE06": -0.793, "r²SCAN with spin–orbit coupling": -0.806}], "agreement": {"margin": 0.05, "all methods": {"on_each_member's_sign": {"agree": 2, "disagree": 1}, "on_each_pair's_order": {"agree": 3, "disagree": 0}}, "PBEsol against r²SCAN": {"on_each_member's_sign": {"agree": 3, "disagree": 0}, "on_each_pair's_order": {"agree": 3, "disagree": 0}, "mean_difference": -0.052, "mean_absolute_difference_as_percent_of_the_mean_size": 4.3, "mean_absolute_difference_in_changes_between_members_as_percent_of_their_mean_size": 3.7}, "LAK against r²SCAN": {"on_each_member's_sign": {"agree": 2, "disagree": 1}, "on_each_pair's_order": {"agree": 3, "disagree": 0}, "mean_difference": 0.366, "mean_absolute_difference_as_percent_of_the_mean_size": 20.0, "mean_absolute_difference_in_changes_between_members_as_percent_of_their_mean_size": 12.7}, "HSE06 against r²SCAN": {"on_each_member's_sign": {"agree": 3, "disagree": 0}, "on_each_pair's_order": {"agree": 3, "disagree": 0}, "mean_difference": 0.227, "mean_absolute_difference_as_percent_of_the_mean_size": 13.8, "mean_absolute_difference_in_changes_between_members_as_percent_of_their_mean_size": 10.9}, "r²SCAN with spin–orbit coupling against r²SCAN": {"on_each_member's_sign": {"agree": 3, "disagree": 0}, "on_each_pair's_order": {"agree": 3, "disagree": 0}, "mean_difference": 0.298, "mean_absolute_difference_as_percent_of_the_mean_size": 13.0, "mean_absolute_difference_in_changes_between_members_as_percent_of_their_mean_size": 6.9}}}, {"quantity": "the mean weak-field Hall coefficient at 295 K, for equal relaxation times, in 1e-10 m³/C", "methods_and_checks": ["Plane-wave PAW DFT, on perfect crystals at zero pressure, some of which may really be disordered, or stable only at another pressure or temperature. The main method is r²SCAN. Every method takes the main one's 0 K lattice. The transport is semiclassical, and the scattering isn't calculated: all states are assumed to have equal times. The mean is a third of the Hall tensor's trace, and is negative for electrons. Our Hall coefficients missed their lab check, which was fixed beforehand for equal paths. In 15 nonmagnetic compounds at room temperature, two of them silicides and none an aluminide, the main method's differed from the measured ones by a median 59%, with one sign wrong, and 5 of 14 elements' signs were wrong too. For equal times the compounds' differed by 57%, with no sign wrong. With the phonons' own scattering they differed by 39%, with no sign wrong, in the 14 that gave a value. Most of the measurements are of films or were read off figures, and three doubtful ones were left out. Other studies of three of our worst misses, which we looked for only afterwards, differ from those used by up to tenfold and lie nearer to ours, so these figures may overstate our errors up to twofold."], "members": [{"member": "HfAl (Cmcm)", "note": "In HSE06 the program warned of a possible lower state, with a gap or unpaired spins, though true metals can get that warning too. None was searched for. In r²SCAN its ρλ differs 3-fold between directions, so a polycrystal's Hall coefficient can lie far from this mean.", "r²SCAN": 4.16, "PBEsol": 3.98, "LAK": 4.05, "HSE06": 4.44, "r²SCAN with spin–orbit coupling": 4.07}, {"member": "HfNi (Cmcm)", "note": "In HSE06 the program warned of a possible lower state, with a gap or unpaired spins, though true metals can get that warning too. None was searched for. For a field along at least one axis, the Hall coefficient's sign depends on the scattering. In r²SCAN its bands' parts of the mean Hall coefficient for equal paths nearly cancel, so unequal scattering could change even its sign.", "r²SCAN": -2.72, "PBEsol": -2.33, "LAK": -2.64, "HSE06": -3.52, "r²SCAN with spin–orbit coupling": -2.11}, {"member": "HfPt (Cmcm)", "note": "Its lattice has imaginary harmonic phonons at 295 K in PBEsol, of up to 2.4i meV. Whether the real crystal keeps this structure wasn't calculated.", "r²SCAN": -4.08, "PBEsol": -3.67, "LAK": -3.83, "HSE06": -4.14, "r²SCAN with spin–orbit coupling": -3.97}], "agreement": {"margin": 0.05, "all methods": {"on_each_member's_sign": {"agree": 3, "disagree": 0}, "on_each_pair's_order": {"agree": 3, "disagree": 0}}, "PBEsol against r²SCAN": {"on_each_member's_sign": {"agree": 3, "disagree": 0}, "on_each_pair's_order": {"agree": 3, "disagree": 0}, "mean_difference": 0.207, "mean_absolute_difference_as_percent_of_the_mean_size": 8.9, "mean_absolute_difference_in_changes_between_members_as_percent_of_their_mean_size": 7.2}, "LAK against r²SCAN": {"on_each_member's_sign": {"agree": 3, "disagree": 0}, "on_each_pair's_order": {"agree": 3, "disagree": 0}, "mean_difference": 0.0733, "mean_absolute_difference_as_percent_of_the_mean_size": 4.0, "mean_absolute_difference_in_changes_between_members_as_percent_of_their_mean_size": 4.4}, "HSE06 against r²SCAN": {"on_each_member's_sign": {"agree": 3, "disagree": 0}, "on_each_pair's_order": {"agree": 3, "disagree": 0}, "mean_difference": -0.193, "mean_absolute_difference_as_percent_of_the_mean_size": 10.4, "mean_absolute_difference_in_changes_between_members_as_percent_of_their_mean_size": 13.1}, "r²SCAN with spin–orbit coupling against r²SCAN": {"on_each_member's_sign": {"agree": 3, "disagree": 0}, "on_each_pair's_order": {"agree": 3, "disagree": 0}, "mean_difference": 0.21, "mean_absolute_difference_as_percent_of_the_mean_size": 7.4, "mean_absolute_difference_in_changes_between_members_as_percent_of_their_mean_size": 8.5}}}, {"quantity": "the mean weak-field Hall coefficient at 295 K, for the phonons' own scattering, in 1e-10 m³/C", "methods_and_checks": ["Plane-wave PAW DFT, on perfect crystals at zero pressure, some of which may really be disordered, or stable only at another pressure or temperature. The main method is r²SCAN. The linearised Boltzmann equation was solved at 295 K, at each functional's own 0 K lattice and without spin–orbit coupling, with harmonic phonons and their couplings from density-functional perturbation theory. It leaves out thermal expansion, anharmonicity, defects and all other scattering. The mean is a third of the Hall tensor's trace, and is negative for electrons. Our Hall coefficients missed their lab check, which was fixed beforehand for equal paths. In 15 nonmagnetic compounds at room temperature, two of them silicides and none an aluminide, the main method's differed from the measured ones by a median 59%, with one sign wrong, and 5 of 14 elements' signs were wrong too. For equal times the compounds' differed by 57%, with no sign wrong. With the phonons' own scattering they differed by 39%, with no sign wrong, in the 14 that gave a value. Most of the measurements are of films or were read off figures, and three doubtful ones were left out. Other studies of three of our worst misses, which we looked for only afterwards, differ from those used by up to tenfold and lie nearer to ours, so these figures may overstate our errors up to twofold."], "members": [{"member": "HfAl (Cmcm)", "note": "In HSE06 the program warned of a possible lower state, with a gap or unpaired spins, though true metals can get that warning too. None was searched for. In r²SCAN its ρλ differs 3-fold between directions, so a polycrystal's Hall coefficient can lie far from this mean.", "r²SCAN": 4.95, "PBEsol": 4.31, "RPBE": 4.5}, {"member": "HfNi (Cmcm)", "note": "In HSE06 the program warned of a possible lower state, with a gap or unpaired spins, though true metals can get that warning too. None was searched for. In r²SCAN, PBEsol and RPBE the program warned that its phonons hadn't converged with their meshes.", "r²SCAN": -4.2, "PBEsol": -3.14, "RPBE": -3.37}, {"member": "HfPt (Cmcm)", "note": "Its lattice has imaginary harmonic phonons at 295 K in PBEsol, of up to 2.4i meV. Whether the real crystal keeps this structure wasn't calculated. There's no value in PBEsol.", "r²SCAN": -4.4, "RPBE": -3.9}], "agreement": {"margin": 0.05, "all methods": {"on_each_member's_sign": {"agree": 3, "disagree": 0}, "on_each_pair's_order": {"agree": 3, "disagree": 0}}, "RPBE against r²SCAN": {"on_each_member's_sign": {"agree": 3, "disagree": 0}, "on_each_pair's_order": {"agree": 3, "disagree": 0}, "mean_difference": 0.293, "mean_absolute_difference_as_percent_of_the_mean_size": 13.1, "mean_absolute_difference_in_changes_between_members_as_percent_of_their_mean_size": 13.7}, "PBEsol against r²SCAN": {"on_each_member's_sign": {"agree": 2, "disagree": 0}, "on_each_pair's_order": {"agree": 1, "disagree": 0}, "mean_difference": 0.21, "mean_absolute_difference_as_percent_of_the_mean_size": 18.6, "mean_absolute_difference_in_changes_between_members_as_percent_of_their_mean_size": 18.6}}}, {"quantity": "the transverse magnetoresistance at 295 K, in 10 T and for a path of 10 nm, in %", "methods_and_checks": ["Plane-wave PAW DFT, on perfect crystals at zero pressure, some of which may really be disordered, or stable only at another pressure or temperature. The main method is r²SCAN. Every method takes the main one's 0 K lattice. The transport is semiclassical, and the scattering isn't calculated: all states are assumed to have equal paths. It's a mean over three axes at right angles, and has no lab check."], "members": [{"member": "HfAl (Cmcm)", "note": "In HSE06 the program warned of a possible lower state, with a gap or unpaired spins, though true metals can get that warning too. None was searched for.", "r²SCAN": 1.1, "PBEsol": 1.2, "LAK": 1.1, "HSE06": 0.95, "r²SCAN with spin–orbit coupling": 0.98}, {"member": "HfNi (Cmcm)", "note": "In HSE06 the program warned of a possible lower state, with a gap or unpaired spins, though true metals can get that warning too. None was searched for.", "r²SCAN": 0.96, "PBEsol": 0.99, "LAK": 1.0, "HSE06": 0.93, "r²SCAN with spin–orbit coupling": 0.95}, {"member": "HfPt (Cmcm)", "note": "Its lattice has imaginary harmonic phonons at 295 K in PBEsol, of up to 2.4i meV. Whether the real crystal keeps this structure wasn't calculated.", "r²SCAN": 1.4, "PBEsol": 1.4, "LAK": 1.3, "HSE06": 1.2, "r²SCAN with spin–orbit coupling": 1.2}], "agreement": {"margin": 0.01, "all methods": {"on_each_member's_sign": {"agree": 3, "disagree": 0}, "on_each_pair's_order": {"agree": 3, "disagree": 0}}, "PBEsol against r²SCAN": {"on_each_member's_sign": {"agree": 3, "disagree": 0}, "on_each_pair's_order": {"agree": 3, "disagree": 0}, "mean_difference": 0.0433, "mean_absolute_difference_as_percent_of_the_mean_size": 3.8, "mean_absolute_difference_in_changes_between_members_as_percent_of_their_mean_size": 22.7}, "LAK against r²SCAN": {"on_each_member's_sign": {"agree": 3, "disagree": 0}, "on_each_pair's_order": {"agree": 3, "disagree": 0}, "mean_difference": -0.02, "mean_absolute_difference_as_percent_of_the_mean_size": 4.0, "mean_absolute_difference_in_changes_between_members_as_percent_of_their_mean_size": 31.8}, "HSE06 against r²SCAN": {"on_each_member's_sign": {"agree": 3, "disagree": 0}, "on_each_pair's_order": {"agree": 3, "disagree": 0}, "mean_difference": -0.127, "mean_absolute_difference_as_percent_of_the_mean_size": 11.0, "mean_absolute_difference_in_changes_between_members_as_percent_of_their_mean_size": 38.6}, "r²SCAN with spin–orbit coupling against r²SCAN": {"on_each_member's_sign": {"agree": 3, "disagree": 0}, "on_each_pair's_order": {"agree": 3, "disagree": 0}, "mean_difference": -0.11, "mean_absolute_difference_as_percent_of_the_mean_size": 9.5, "mean_absolute_difference_in_changes_between_members_as_percent_of_their_mean_size": 43.2}}}]}